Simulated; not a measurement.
{"formula": "Ta2RuPd", "space_group": "P4/mmm", "property": "Mössbauer parameters", "of": {"nucleus": "99Ru"}, "method": {"name": "r²SCAN", "program": "dft", "known_error": "In our tests its isomer shifts missed 11 measured ones by 0.06 mm/s on average, of a range of 1.9."}, "notes": ["The parameters are for atoms at rest. Velocities are for the γ ray of 89.4 keV. The coupling is eQVzz, for the excited level's tabulated quadrupole moment Q of +231 mb (Stone, IAEA, INDC(NDS)-0833, 2021).", "The isomer shift is against Ru metal, from the density at the nucleus by a straight line that is fitted to the measured shifts of 11 sites. Four of those are complex ions, which we calculated in salts of our own choice. We haven't compared this nucleus's calculated couplings with measured ones.", "Spin–orbit coupling is left out, which can move the gradients at and beside Ta. In our tests it moved some heavy elements' by next to nothing, and Bi's in Bi₂Se₃ by over half."], "values": {"sites": {"Ru": {"isomer_shift_mm_per_s": 0.09, "quadrupole_coupling_mm_per_s": 0.4, "Vzz_1e21_V_per_m2": 5.14, "asymmetry": 0, "Vzz_axis": "along c"}}}, "structure": {"cell": {"a": 2.903, "c": 7.597}, "sites": [["Ta", "2g", 0, 0, 0.2342], ["Ru", "1c", 0.5, 0.5, 0], ["Pd", "1d", 0.5, 0.5, 0.5]], "relaxed_in": "r²SCAN", "starting_structure": "a calculated one from the Alexandria database"}, "ground_state": {"method": "r²SCAN", "program": "dft", "energy_above_hull_meV_per_atom": 130, "magnetic_order": "none"}, "notes_on_the_results": {"notes": ["By Löwdin's projections, Ru's d orbitals hold 7.29 electrons, and dxy + dx²−y² − (dxz + dyz)/2 − dz² is +0.09, with z along the axis of Vzz. These counts move charge from anions to cations, so they compare only between sites with like neighbours, and to about 0.03 electron. A positive imbalance makes Vzz more positive, but uneven p orbitals, which aren't counted, often outweigh it."]}, "run_times": {"this_property": ["r²SCAN single point with electric field gradients (4 atoms, 15,680 k-points): 23 s on 16 vCPUs (Intel Xeon).", "r²SCAN single point with electric field gradients (4 atoms, 6,174 k-points): 45 s on 4 vCPUs (Intel Xeon).", "r²SCAN single point (4 atoms, 3,072 k-points): 28 s on 4 vCPUs (Intel Xeon).", "Together these used 11 vCPU-minutes."]}}